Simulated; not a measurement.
{"formula": "Co3GaGe2", "space_group": "P6/mmm", "property": "plasma frequency and Fermi velocity", "method": {"name": "r²SCAN", "program": "The DFT code and BoltzTraP2 26.3.1", "known_error": "In our tests on 28 metals, its plasma frequencies missed the measured ones by 13% in the median and were mostly too high, most of all in the magnets Fe and FeSn, at 1.7 and 2.6 times the measured."}, "notes": ["BoltzTraP2 interpolated the bands from 1542 irreducible k-points. The sums over the Fermi surface are at 300 K, without spin–orbit coupling. The plasma frequency is Drude's, unscreened. All electrons are taken to have one mean free path λ, which isn't calculated. Correlations that make electrons heavier are left out.", "These are the figures of the magnetic order that is given, and can change much with that order.", "The remaining notes are on the crystal's structure and ground state.", "r²SCAN puts the magnetic metals Cr, Fe and Co too low in energy beside many of their compounds, so one that has been made can seem unstable, most of all where that element is among its competing phases.", "r²SCAN can give a metal moments that are too large, or that the real one lacks, and can choose the wrong order."], "caution": "The crystal's structure or ground state is in some doubt; see the notes after the results.", "structure": {"cell": {"a": 4.969, "c": 3.853}, "sites": [["Co", "3f", 0.5, 0, 0], ["Ga", "1a", 0, 0, 0], ["Ge", "2d", "1/3", "2/3", 0.5]], "relaxed_in": "r²SCAN", "starting_structure": "a calculated one, made by putting other elements into a structure from the Materials Project or the Crystallography Open Database and relaxing it with the learned potential PET-OMat"}, "values": {"plasma_frequency_eV": 3.19, "rms_fermi_velocity_1e5_m_per_s": 3.96, "resistivity_times_mean_free_path_1e-16_ohm_m2": 21.3, "lowest_plasma_frequency_eV": 2.1, "highest_plasma_frequency_eV": 4.66, "resistivity_times_mean_free_path_along_best_axis_1e-16_ohm_m2": 11.0, "resistivity_times_mean_free_path_along_worst_axis_1e-16_ohm_m2": 39.8}, "ground_state": {"method": "r²SCAN", "program": "dft", "energy_above_hull_meV_per_atom": 10, "magnetic_order": "antiferromagnetic"}, "notes_on_the_results": {"notes": ["The plasma frequency is 2.10 eV in the ab plane and 4.66 along c, with a root mean square of 3.19. On their own k-mesh, these sums have 0.34 states per eV and atom at the Fermi level.", "The resistivity times λ is 39.8 × 10⁻¹⁶ Ω m² in the ab plane and 11.0 along c, with a harmonic mean of 21.3.", "The remaining notes are on the crystal's structure and ground state.", "In its magnetic order, a distortion strains the crystal by up to 1.2% and shifts atoms by up to 0.02 Å, which is averaged out in the structure that is given."]}, "run_times": {"this_property": ["r²SCAN single point with band energies, 9 runs (12 atoms, 700 k-points, spin-polarised): from 32 s (bands at 90 k-points) to 49 s (bands at 514 k-points) on 16 vCPUs (AMD EPYC), summing to 6.2 min.", "BoltzTraP2, band interpolation and Boltzmann transport, 4 runs (12 atoms, 14 bands): from 7 s (90 irreducible k-points) to 17 s (1,542 irreducible k-points) on 4 vCPUs, summing to 39 s.", "Together these used 1.7 vCPU-hours."]}}